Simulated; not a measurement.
{"formula": "ZnAl5S8", "space_group": "F-43m", "property": "electric field gradients and quadrupole couplings", "method": {"name": "r²SCAN", "program": "dft", "known_error": "In our tests on 74 crystals, 83 quadrupole couplings of various elements lay typically 10% from the measured ones, and within 25% four times in five, though small ones can be far off."}, "notes": ["The gradients are for atoms at rest. Vzz is the tensor's principal value of largest size. A coupling is the size of eQVzz/h, for the isotope's tabulated quadrupole moment Q (Stone, IAEA, INDC(NDS)-0833, 2021). A site's number counts its element's sites in the structure's order."], "caution": "Some of these results are doubtful; see the notes after them.", "values": {"sites": {"Zn": {"Vzz_1e21_V_per_m2": 0.0}, "Al1": {"Vzz_1e21_V_per_m2": 0.0}, "Al2": {"Vzz_1e21_V_per_m2": -0.18, "asymmetry": 0.0, "Vzz_axis": "along ⟨111⟩", "isotope": "27Al", "quadrupole_coupling_size_MHz": 0.633, "highest_NQR_line_MHz": 0.19}, "S1": {"Vzz_1e21_V_per_m2": 5.35, "asymmetry": 0.0, "isotope": "33S", "quadrupole_coupling_size_MHz": 8.97, "highest_NQR_line_MHz": 4.49}, "S2": {"Vzz_1e21_V_per_m2": 2.92, "asymmetry": 0.0, "isotope": "33S", "quadrupole_coupling_size_MHz": 4.89, "highest_NQR_line_MHz": 2.45}}}, "structure": {"cell": {"a": 10.022}, "sites": [["Zn", "4a", 0, 0, 0], ["Al", "4c", 0.25, 0.25, 0.25], ["Al", "16e", 0.6275, 0.6275, 0.6275], ["S", "16e", 0.3827, 0.3827, 0.3827], ["S", "16e", 0.8665, 0.8665, 0.8665]], "relaxed_in": "r²SCAN", "starting_structure": "a calculated one from the Alexandria database"}, "ground_state": {"method": "r²SCAN", "program": "dft", "energy_above_hull_meV_per_atom": 65, "magnetic_order": "none"}, "notes_on_the_results": {"notes": ["By Löwdin's projections, Al2's p orbital along the axis of Vzz holds 0.55 electrons, and the two across it 0.56 each on average. These counts move charge from anions to cations, so they compare only between sites with like neighbours, and to about 0.03 electron. In our tests an imbalance of under 0.2 electron followed the gradient poorly.", "At S1 and S2, a coarser mesh of k-points may change the gradient by up to a quarter, or by 0.04 × 10²¹ V/m² where it is small.", "The remaining notes are on the crystal's structure and ground state.", "The ground state's Fermi level lies about 0.8 eV above a gap of about 2.7 eV, with 1 electron between them for every 14 atoms."]}, "run_times": {"this_property": ["r²SCAN single point with electric field gradients, 2 runs (14 atoms): 10 s (7×7×7 k-mesh) and 13 s (9×9×9 k-mesh) on 4 vCPUs (AMD EPYC).", "r²SCAN single point (14 atoms, 7×7×7 k-mesh): 13 s on 4 vCPUs (AMD EPYC).", "Together these used 2.4 vCPU-minutes."]}}